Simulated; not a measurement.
{"formula": "InGeNbO6", "space_group": "P4_2nm", "property": "elastic stiffness", "method": {"name": "r²SCAN, from the stresses under strains of about 1% with the atoms relaxed, at 0 K", "program": "dft", "known_error": "In our tests of r²SCAN on semiconductors and insulators without moments, the bulk modulus was typically 6% from the measured one (167 crystals), and the shear modulus 4%, mostly too high (57)."}, "notes": ["The constants are the independent ones, in Voigt's notation, with x along a and y in the plane of a and b.", "The first three moduli are a polycrystal's, as Hill's means of Reuss's and Voigt's bounds, and they give the sound speeds and the Debye temperature. The hydrostatic bulk modulus is a single crystal's, in the limit of zero pressure. The minimum conductivity is Cahill's estimate of what vibrations alone would carry in the same solid fully disordered, at high temperature, and isn't the crystal's.", "An elastically stable crystal can still have unstable vibrations.", "The remaining notes are on the crystal's structure and ground state.", "The gap in r²SCAN is typically 20 to 30% too narrow, by our tests."], "structure": {"cell": {"a": 4.687, "c": 9.209}, "sites": [["In", "2a", 0, 0, 0], ["Ge", "2a", 0, 0, 0.3312], ["Nb", "2a", 0, 0, 0.6699], ["O", "4c", 0.1794, 0.1794, 0.4915], ["O", "4c", 0.1988, 0.1988, 0.1831], ["O", "4c", 0.2131, 0.2131, 0.8165]], "relaxed_in": "r²SCAN", "starting_structure": "a calculated one from the Alexandria database"}, "values": {"bulk_modulus_GPa": 219, "shear_modulus_GPa": 100, "young_modulus_GPa": 260, "poisson_ratio": 0.3, "elastically_stable": true, "elastic_constants_GPa": {"C11": 283, "C12": 181, "C13": 154, "C33": 452, "C44": 85.2, "C66": 209}, "density_g_per_cm3": 6.18, "hydrostatic_bulk_modulus_GPa": 216, "bulk_modulus_bounds_GPa": [216, 222], "shear_modulus_bounds_GPa": [89.0, 111], "universal_anisotropy_index": 1.3, "bulk_over_shear_modulus": 2.19, "young_moduli_along_x_y_z_GPa": [158, 158, 349], "linear_compressibilities_along_x_y_z_per_TPa": [1.84, 1.84, 0.96], "longitudinal_sound_speed_km_per_s": 7.55, "transverse_sound_speed_km_per_s": 4.02, "mean_sound_speed_km_per_s": 4.5, "debye_temperature_K": 597, "minimum_lattice_thermal_conductivity_W_per_m_K": 1.7}, "ground_state": {"method": "r²SCAN", "program": "dft", "energy_above_hull_meV_per_atom": 67, "magnetic_order": "none"}, "run_times": {"this_property": ["r²SCAN relaxation in a fixed cell for the elastic constants, 5 runs (18 atoms, 100 k-points): from 11 s (3 steps) to 23 s (6 steps) on 16 vCPUs (AMD EPYC), summing to 91 s."]}}